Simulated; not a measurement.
{"formula": "C13H9BrN2O2", "space_group": "P2_1", "property": "spin–orbit splittings at the band edges", "method": {"name": "r²SCAN with spin–orbit coupling", "program": "dft", "known_error": "In our tests on 11 semiconductors with no atom heavier than tellurium, r²SCAN's split-off energies were typically 5% under the measured ones (in Carrier and Wei, arXiv:cond-mat/0403409), while its gaps are usually too narrow, and its spin splittings have had only one test against measurement (Sakano et al., arXiv:1205.3005)."}, "notes": ["The bands, and so the gap, were made self-consistent with spin–orbit coupling, with no atom moved.", "Coordinates of k are in the reciprocal axes of the conventional cell.", "The remaining notes are on the crystal's structure and ground state.", "In a crystal of molecules, the gap in r²SCAN+rVV10 was typically 35 to 45% narrower than by G₀W₀ in our tests."], "structure": {"cell": {"a": 3.747, "b": 5.714, "c": 25.452, "beta": 94.29}, "sites": [["C", "2a", 0.0379, 0, 0.1295], ["C", "2a", 0.0941, 0.9268, 0.1818], ["C", "2a", 0.1366, 0.8587, 0.0887], ["C", "2a", 0.0843, 0.6004, 0.6441], ["C", "2a", 0.0972, 0.6713, 0.6963], ["C", "2a", 0.2505, 0.7085, 0.1931], ["C", "2a", 0.2237, 0.6614, 0.5521], ["C", "2a", 0.2208, 0.7439, 0.6057], ["C", "2a", 0.2925, 0.6435, 0.101], ["C", "2a", 0.2377, 0.8937, 0.71], ["C", "2a", 0.3515, 0.5661, 0.1529], ["C", "2a", 0.3664, 0.9654, 0.6204], ["C", "2a", 0.3697, 0.0384, 0.673], ["H", "2a", -0.0279, 0.4309, 0.6327], ["H", "2a", 0.091, 0.9153, 0.0482], ["H", "2a", 0.0862, 0.6683, 0.8791], ["H", "2a", 0.1034, 0.4881, 0.5436], ["H", "2a", 0.2881, 0.6528, 0.2336], ["H", "2a", 0.2382, 0.9477, 0.7507], ["H", "2a", 0.4743, 0.3975, 0.1617], ["H", "2a", 0.4848, 0.0364, 0.5508], ["H", "2a", 0.5179, 0.7084, 0.3163], ["O", "2a", 0.3556, 0.7732, 0.5168], ["O", "2a", 0.4989, 0.6102, 0.4139], ["N", "2a", -0.0282, 0.5144, 0.7331], ["N", "2a", 0.0205, 0.5823, 0.7803], ["Br", "2a", 0.427, 0.4481, 0.0455]], "relaxed_in": "r²SCAN+rVV10", "starting_structure": "a measured one from the Crystallography Open Database"}, "values": {"r²SCAN_gap_without_the_coupling_eV": 2.11, "r²SCAN_gap_with_the_coupling_eV": 2.11, "valence_top_at": "near k = (0.36, 0.13, −0.19)", "conduction_bottom_at": "zone-boundary point k = (0.5, 0, −0.5)", "valence_spin_splitting_meV": 0, "conduction_spin_splitting_meV": 0, "conduction_spin_splitting_coefficient_α_eV_Å": "under 0.05"}, "ground_state": {"method": "r²SCAN+rVV10", "program": "dft", "energy_above_hull_meV_per_atom": 339, "magnetic_order": "none"}, "notes_on_the_results": {"notes": ["Without the coupling, neither edge is a threefold level that lies clear of the other bands, so no split-off energy is given.", "Spins at the valence edge: the band's two branches lie within 1 meV of each other. The edge is a valley away from the k-points at which time reversal makes them meet, so it has no linear coefficient.", "Spins at the conduction edge: the band's two branches lie within 1 meV of each other. Near the zone-boundary point k = (0.5, 0, −0.5) they have no splitting that is linear in k, or one with a coefficient under 0.05 eV Å.", "The remaining notes are on the crystal's structure and ground state.", "Its volume ends 6% smaller than in the measured structure from which it began. The calculation leaves out thermal and zero-point expansion."]}, "run_times": {"this_property": ["r²SCAN single point, 2 runs (54 atoms): 7 s (24 k-points) and 16 s (80 k-points) on 16 vCPUs (AMD EPYC).", "r²SCAN single point with band energies, 2 runs (54 atoms, 24 k-points): 19 s (bands at 59 k-points) and 59 s (bands at 52 k-points) on 16 vCPUs.", "r²SCAN+SOC single point with band energies (54 atoms, 24 k-points, with a search for the band edges over many further k-points): 1.8 min on 16 vCPUs (AMD EPYC).", "Together these used 55 vCPU-minutes."]}}